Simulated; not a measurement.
{"formula": "Sc5Mg2Pd2In", "space_group": "P4/mbm", "property": "electric field gradients and quadrupole couplings", "method": {"name": "r²SCAN", "program": "our DFT code", "known_error": "In our tests on 74 crystals, 83 quadrupole couplings of various elements lay typically 10% from the measured ones, and within 25% four times in five, though small ones can be far off."}, "notes": ["The gradients are for atoms at rest. Vzz is the tensor's principal value of largest size. A coupling is the size of eQVzz/h, for the isotope's tabulated quadrupole moment Q (Stone, IAEA, INDC(NDS)-0833, 2021). A site's number counts its element's sites in the structure's order.", "Spin–orbit coupling is left out, which can move the gradients at and beside In. In our tests it moved some heavy elements' by next to nothing, and Bi's in Bi₂Se₃ by over half.", "The gradient at Pd is what is left of large parts that cancel. In our repeats of gradients over 0.3 × 10²¹ V/m² that passed our other checks, our DFT code's and VASP's sizes differed by over a quarter at 3 of 36 sites of Pd and 12 of 55 of Pt."], "caution": "Some of these results are doubtful; see the notes after them.", "values": {"sites": {"Sc1": {"Vzz_1e21_V_per_m2": 3.44, "asymmetry": 0.57, "isotope": "45Sc", "quadrupole_coupling_size_MHz": 18.3, "highest_NQR_line_MHz": 3.79}, "Sc2": {"Vzz_1e21_V_per_m2": 3.0, "asymmetry": 0.93, "isotope": "45Sc", "quadrupole_coupling_size_MHz": 15.9, "highest_NQR_line_MHz": 3.1}, "Mg": {"Vzz_1e21_V_per_m2": 0.45, "asymmetry": 0.77, "isotope": "25Mg", "quadrupole_coupling_size_MHz": 2.19, "highest_NQR_line_MHz": 0.6}, "Pd": {"Vzz_1e21_V_per_m2": 9.34, "asymmetry": 0.07, "isotope": "105Pd", "quadrupole_coupling_size_MHz": 149, "highest_NQR_line_MHz": 44.7}, "In": {"Vzz_1e21_V_per_m2": 8.05, "asymmetry": 0.0, "Vzz_axis": "along c", "isotope": "115In", "quadrupole_coupling_size_MHz": 150, "highest_NQR_line_MHz": 25.0}}}, "structure": {"cell": {"a": 11.391, "c": 3.454}, "sites": [["Sc", "2c", 0, 0.5, 0.5], ["Sc", "8j", 0.0685, 0.2053, 0.5], ["Mg", "4g", 0.1741, 0.6741, 0], ["Pd", "4g", 0.3725, 0.8725, 0], ["In", "2a", 0, 0, 0]], "relaxed_in": "r²SCAN", "starting_structure": "a calculated one from the Alexandria database"}, "ground_state": {"method": "r²SCAN", "program": "our DFT code", "energy_above_hull_meV_per_atom": 62, "magnetic_order": "none"}, "notes_on_the_results": {"notes": ["At In, a coarser mesh of k-points changes the gradient by 16%.", "By Löwdin's projections, In's p orbital along the axis of Vzz holds 0.85 electrons, and the two across it 1.10 each on average. These counts move charge from anions to cations, so they compare only between sites with like neighbours, and to about 0.03 electron. In our tests such counts followed large changes of a gradient, but not always those of about 10%.", "At Sc1, Sc2, Mg and Pd, a coarser mesh of k-points may change the gradient by up to a quarter, or by 0.04 × 10²¹ V/m² where it is small.", "Where the asymmetry is near 1, Vzz's sign and axis say little."]}, "run_times": {"this_property": ["Our DFT code, r²SCAN single point with electric field gradients, 2 runs (20 atoms): 31 s (180 k-points) and 33 s (450 k-points) on 16 vCPUs (Intel Xeon).", "Our DFT code, r²SCAN single point (20 atoms, 180 k-points): 31 s on 16 vCPUs (Intel Xeon).", "Together these used 25 vCPU-minutes."]}}